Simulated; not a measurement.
{"pair": "Fe–Se", "atomic_numbers": [26, 34], "series": ["Short-range repulsion between Fe and another atom", "Short-range repulsion between Se and another atom"], "about": "The energy of two neutral atoms as they're pushed together, over that of the separate atoms in the same method. It sets how an ion scatters and slows in plasma etching, sputtering and implantation. Each value is that of the lowest electronic state found with the nuclei at rest. A real collision can be too fast to stay in that state, and can eject electrons, and in a solid the neighbours change the last few eV.", "method": "All-electron calculations in PySCF, spin-unrestricted, with scalar relativity (spin-free X2C), Gaussian nuclei, density fitting and no spin–orbit coupling. The basis is Dyall's uncontracted all-electron triple-zeta one, to which we added even-tempered diffuse functions, and d and f functions in its gaps. It has no counterpoise correction. Of the functionals, r²SCAN is the main one, and only ωB97M-V has a term for dispersion.", "search": "At each distance r²SCAN searched the spins and the numbers of filled σ, π, δ and φ orbitals, in the like double-zeta basis, with real orbitals and the symmetry C2v. It moved one electron at a time, tried the neighbouring distances' configurations and orbitals, and tried opposite spins on the two atoms. The other methods ranked up to twelve of its configurations within 2 eV of its lowest, in that basis. Its own lowest few and each of theirs were then run in the triple-zeta basis, where each method gives its lowest. They all start from r²SCAN's orbitals, so they can miss a state that it puts higher or lacks, as where Hartree–Fock would part the two spins further, or slide into another of the same symmetry. No solution's stability was tested, so one may be a saddle point, and too high. For each free atom, up to eight within 2 eV were run in every method. A d-block atom was also run from every high-spin filling of its s and d orbitals, and of their hybrids. Under about 100 eV, Hartree–Fock then made a like search of its own for the pair, and gives the lower of its two results. MP2 and CCSD(T) weren't run on that search's states.", "correlated_methods": "CCSD(T) is unrestricted MP2 in the triple-zeta basis, plus the difference between CCSD(T) and MP2 in the double-zeta one, without its highest empty orbitals. For the pair it's the lowest over the configurations that are lowest in r²SCAN, ωB97M-V or MP2. A run with an amplitude over 0.6 has broken down, and isn't counted, for the pair or for an atom. CCSD(T) also needs the same Hartree–Fock determinant in both bases. So under 100 eV it isn't given where a jump in the difference between their MP2 correlation energies suggests otherwise, as at about 0.2% of points. MP2 and CCSD(T) correlate the outer 32 of the 60 electrons, and are given only at distances where a gap still lies between those and the rest. In MP2 tests of four heavy pairs that freeze shallow shells, that raised the repulsion by up to 4% at 20 to 110 eV, and by up to 16% at a few eV.", "formulas": "ZBL, Kr–C and Molière aren't calculations of this pair. They're the general screened Coulomb formulas that simulators of sputtering and implantation use, with the last two on Firsov's screening length, as in SDTrimSP's manual (Mutzke et al., report IPP 2019-02).", "numerical_checks": "A sample of 89 pairs was searched again, about twice as widely. Atoms with open d shells are the hardest to search, and there is one such atom in 39 of those pairs, and two in 14. Of the sample's 1845 distances, the second search was over 0.05 eV lower at 5 (at worst by 0.08 eV, for Mg–La at 2.2 Å, or 4% of its energy of 2.11 eV), and the first at 4 (at worst by 0.12 eV, for Br–Zr at 2 Å, or 7.1% of its energy of -1.67 eV). At 24 test geometries of 12 pairs, a much finer grid, exact integrals on the same density, and dropping fewer nearly dependent functions each moved r²SCAN's repulsion by at most 0.004 eV, and at most 0.7%.", "lab_check": "This sort of pair hasn't been checked against measurements, which we have only for pairs of noble gases. Pairs of noble gases missed our check against 26 curves of 14 pairs, which were fitted to the scattering of fast beams between 1954 and 1974, and mostly come from one review (Leonas, Sov. Phys. Usp. 15, 266 (1973)). At the middles of those curves, from 0.4 to 78 eV, r²SCAN's closest approach is off by a mean 5.4% (the mark was 5%, the signed mean is +3.7% and the worst 13%), CCSD(T)'s by 5.4% and the ZBL formula's by 9.7%. In its changes between pairs, of a mean 0.61 Å, r²SCAN is off by 21% (the mark was a third), with the right sign in 219 of the 222 over 0.1 Å.", "doubts": ["Some of these results are doubtful; see the notes after them."], "free_atoms_in_r²SCAN": {"Fe": {"spin": 4, "highest_filled_level_eV": -4.53}, "Se": {"spin": 2, "highest_filled_level_eV": -5.98}}, "energies_eV": [{"distance_Å": 0.25, "r²SCAN": 9200.2, "LDA": 9179.0, "PBE0": 9195.5, "ωB97M-V": 9200.4, "Hartree–Fock": 9209.1, "ZBL": 9373.2, "Kr–C": 9318.6, "Molière": 9296.3}, {"distance_Å": 0.3, "r²SCAN": 6025.2, "LDA": 6007.4, "PBE0": 6021.1, "ωB97M-V": 6025.5, "Hartree–Fock": 6031.8, "ZBL": 6088.6, "Kr–C": 6103.7, "Molière": 6296.0}, {"distance_Å": 0.35, "r²SCAN": 4099.6, "LDA": 4085.6, "PBE0": 4096.7, "ωB97M-V": 4100.4, "Hartree–Fock": 4106.1, "ZBL": 4127.4, "Kr–C": 4162.6, "Molière": 4463.0}, {"distance_Å": 0.4, "r²SCAN": 2771.9, "LDA": 2761.0, "PBE0": 2769.7, "ωB97M-V": 2772.5, "Hartree–Fock": 2775.5, "MP2": 2772.3, "CCSD(T)": 2772.6, "ZBL": 2892.8, "Kr–C": 2927.5, "Molière": 3267.3}, {"distance_Å": 0.45, "r²SCAN": 1937.0, "LDA": 1928.5, "PBE0": 1935.6, "ωB97M-V": 1938.1, "Hartree–Fock": 1939.8, "MP2": 1937.1, "CCSD(T)": 1937.5, "ZBL": 2082.7, "Kr–C": 2110.2, "Molière": 2448.4}, {"distance_Å": 0.5, "r²SCAN": 1400.9, "LDA": 1393.8, "PBE0": 1400.1, "ωB97M-V": 1402.2, "Hartree–Fock": 1404.2, "MP2": 1401.0, "CCSD(T)": 1401.6, "ZBL": 1532.7, "Kr–C": 1552.4, "Molière": 1866.6}, {"distance_Å": 0.6, "r²SCAN": 791.0, "LDA": 784.9, "PBE0": 791.1, "ωB97M-V": 792.6, "Hartree–Fock": 798.1, "MP2": 790.9, "CCSD(T)": 792.5, "ZBL": 874.2, "Kr–C": 882.7, "Molière": 1125.3}, {"distance_Å": 0.7, "r²SCAN": 468.2, "LDA": 463.1, "PBE0": 468.6, "ωB97M-V": 469.8, "Hartree–Fock": 475.6, "MP2": 467.6, "CCSD(T)": 469.7, "ZBL": 525.3, "Kr–C": 528.4, "Molière": 701.3}, {"distance_Å": 0.8, "r²SCAN": 280.8, "LDA": 276.2, "PBE0": 281.0, "ωB97M-V": 281.7, "Hartree–Fock": 287.9, "MP2": 279.6, "CCSD(T)": 281.6, "ZBL": 328.1, "Kr–C": 328.9, "Molière": 447.1}, {"distance_Å": 0.9, "r²SCAN": 169.2, "LDA": 165.1, "PBE0": 169.7, "ωB97M-V": 170.3, "Hartree–Fock": 176.3, "MP2": 168.5, "CCSD(T)": 170.2, "ZBL": 211.2, "Kr–C": 210.9, "Molière": 289.8}, {"distance_Å": 1.0, "r²SCAN": 101.6, "LDA": 97.96, "PBE0": 102.5, "ωB97M-V": 103.1, "Hartree–Fock": 109.6, "MP2": 98.98, "CCSD(T)": 102.8, "ZBL": 139.3, "Kr–C": 138.3, "Molière": 190.2}, {"distance_Å": 1.1, "r²SCAN": 62.68, "LDA": 59.23, "PBE0": 63.52, "ωB97M-V": 64.02, "Hartree–Fock": 69.39, "MP2": 60.54, "CCSD(T)": 63.64, "ZBL": 93.79, "Kr–C": 92.25, "Molière": 126.2}, {"distance_Å": 1.2, "r²SCAN": 38.35, "LDA": 35.18, "PBE0": 39.04, "ωB97M-V": 39.57, "Hartree–Fock": 44.6, "MP2": 36.31, "CCSD(T)": 39.21, "ZBL": 64.33, "Kr–C": 62.39, "Molière": 84.36}, {"distance_Å": 1.3, "r²SCAN": 23.09, "LDA": 20.23, "PBE0": 23.82, "ωB97M-V": 24.2, "Hartree–Fock": 29.09, "MP2": 21.58, "CCSD(T)": 24.03, "ZBL": 44.86, "Kr–C": 42.64, "Molière": 56.81}, {"distance_Å": 1.4, "r²SCAN": 13.2, "LDA": 10.83, "PBE0": 13.99, "ωB97M-V": 14.26, "Hartree–Fock": 18.6, "MP2": 12.53, "CCSD(T)": 14.28, "ZBL": 31.76, "Kr–C": 29.39, "Molière": 38.48}, {"distance_Å": 1.5, "r²SCAN": 6.682, "LDA": 4.677, "PBE0": 7.284, "ωB97M-V": 7.905, "Hartree–Fock": 11.71, "MP2": 6.946, "CCSD(T)": 7.645, "ZBL": 22.8, "Kr–C": 20.4, "Molière": 26.2}, {"distance_Å": 1.6, "r²SCAN": 2.445, "LDA": 0.648, "PBE0": 3.03, "ωB97M-V": 3.381, "Hartree–Fock": 7.138, "MP2": 3.175, "CCSD(T)": 3.37, "ZBL": 16.58, "Kr–C": 14.24, "Molière": 17.92}, {"distance_Å": 1.8, "r²SCAN": -1.894, "LDA": -3.403, "PBE0": -1.289, "ωB97M-V": -0.957, "Hartree–Fock": 2.135, "MP2": -0.898, "CCSD(T)": -0.986, "ZBL": 9.071, "Kr–C": 7.034, "Molière": 8.477}, {"distance_Å": 2.0, "r²SCAN": -3.308, "LDA": -4.59, "PBE0": -2.725, "ωB97M-V": -2.32, "Hartree–Fock": 0.119, "MP2": -2.108, "CCSD(T)": -2.346, "ZBL": 5.161, "Kr–C": 3.524, "Molière": 4.06}], "closest_approach": {"about": "The turning point of a head-on collision with that energy in the centre-of-mass frame, by interpolating each method's energies.", "values": [{"energy_eV": 1, "distance_Å": {"r²SCAN": 1.648, "LDA": 1.589, "PBE0": 1.67, "ωB97M-V": 1.683, "Hartree–Fock": 1.872, "MP2": 1.681, "CCSD(T)": 1.682, "ZBL": 2.648, "Kr–C": 2.372, "Molière": 2.388}, "formulas'_errors_in_%_of_r²SCAN's_distance": {"ZBL": 60.7, "Kr–C": 44.0, "Molière": 44.9}, "of_the_methods_but_Hartree–Fock": {"spread_in_%_of_r²SCAN's_distance": 5.7, "against_ZBL": "all stop the atoms closer together"}}, {"energy_eV": 3, "distance_Å": {"r²SCAN": 1.584, "LDA": 1.536, "PBE0": 1.601, "ωB97M-V": 1.611, "Hartree–Fock": 1.754, "MP2": 1.606, "CCSD(T)": 1.611, "ZBL": 2.204, "Kr–C": 2.047, "Molière": 2.083}, "formulas'_errors_in_%_of_r²SCAN's_distance": {"ZBL": 39.2, "Kr–C": 29.3, "Molière": 31.5}, "of_the_methods_but_Hartree–Fock": {"spread_in_%_of_r²SCAN's_distance": 4.8, "against_ZBL": "all stop the atoms closer together"}}, {"energy_eV": 10, "distance_Å": {"r²SCAN": 1.444, "LDA": 1.411, "PBE0": 1.454, "ωB97M-V": 1.463, "Hartree–Fock": 1.533, "MP2": 1.44, "CCSD(T)": 1.459, "ZBL": 1.767, "Kr–C": 1.7, "Molière": 1.756}, "formulas'_errors_in_%_of_r²SCAN's_distance": {"ZBL": 22.4, "Kr–C": 17.7, "Molière": 21.6}, "of_the_methods_but_Hartree–Fock": {"spread_in_%_of_r²SCAN's_distance": 3.6, "against_ZBL": "all stop the atoms closer together"}}, {"energy_eV": 30, "distance_Å": {"r²SCAN": 1.249, "LDA": 1.23, "PBE0": 1.254, "ωB97M-V": 1.257, "Hartree–Fock": 1.293, "MP2": 1.237, "CCSD(T)": 1.255, "ZBL": 1.417, "Kr–C": 1.394, "Molière": 1.465}, "formulas'_errors_in_%_of_r²SCAN's_distance": {"ZBL": 13.4, "Kr–C": 11.6, "Molière": 17.2}, "of_the_methods_but_Hartree–Fock": {"spread_in_%_of_r²SCAN's_distance": 2.2, "against_ZBL": "all stop the atoms closer together"}}, {"energy_eV": 100, "distance_Å": {"r²SCAN": 1.003, "LDA": 0.996, "PBE0": 1.005, "ωB97M-V": 1.006, "Hartree–Fock": 1.02, "MP2": 0.998, "CCSD(T)": 1.006, "ZBL": 1.083, "Kr–C": 1.08, "Molière": 1.158}, "formulas'_errors_in_%_of_r²SCAN's_distance": {"ZBL": 8.0, "Kr–C": 7.6, "Molière": 15.4}, "of_the_methods_but_Hartree–Fock": {"spread_in_%_of_r²SCAN's_distance": 1.0, "against_ZBL": "all stop the atoms closer together"}}, {"energy_eV": 300, "distance_Å": {"r²SCAN": 0.787, "LDA": 0.784, "PBE0": 0.787, "ωB97M-V": 0.788, "Hartree–Fock": 0.792, "MP2": 0.786, "CCSD(T)": 0.787, "ZBL": 0.82, "Kr–C": 0.82, "Molière": 0.892}, "formulas'_errors_in_%_of_r²SCAN's_distance": {"ZBL": 4.2, "Kr–C": 4.2, "Molière": 13.3}, "of_the_methods_but_Hartree–Fock": {"spread_in_%_of_r²SCAN's_distance": 0.5, "against_ZBL": "all stop the atoms closer together"}}, {"energy_eV": 1000, "distance_Å": {"r²SCAN": 0.557, "LDA": 0.556, "PBE0": 0.557, "ωB97M-V": 0.558, "Hartree–Fock": 0.559, "MP2": 0.557, "CCSD(T)": 0.558, "ZBL": 0.575, "Kr–C": 0.577, "Molière": 0.624}, "formulas'_errors_in_%_of_r²SCAN's_distance": {"ZBL": 3.2, "Kr–C": 3.5, "Molière": 12.0}, "of_the_methods_but_Hartree–Fock": {"spread_in_%_of_r²SCAN's_distance": 0.3, "against_ZBL": "all stop the atoms closer together"}}, {"energy_eV": 3000, "distance_Å": {"r²SCAN": 0.3896, "LDA": 0.3891, "PBE0": 0.3895, "ωB97M-V": 0.3896, "Hartree–Fock": 0.3898, "ZBL": 0.3947, "Kr–C": 0.3964, "Molière": 0.4144}, "formulas'_errors_in_%_of_r²SCAN's_distance": {"ZBL": 1.3, "Kr–C": 1.7, "Molière": 6.4}, "of_the_methods_but_Hartree–Fock": {"spread_in_%_of_r²SCAN's_distance": 0.1, "against_ZBL": "all stop the atoms closer together"}}]}, "momentum_transfer_cross_section": {"about": "The classical scattering integral of 1 − cos θ over the impact area, at that energy in the centre-of-mass frame, by our own quadrature. A calculated curve counts only where it's positive, so the pair's attraction is left out. The nuclear stopping is the energy that the moving atom loses to one at rest, integrated over the impact area, and so is that area times half its loss in a head-on collision. It's for the elements' mean masses, and leaves out electronic stopping.", "values": [{"energy_eV": 100, "area_Å²": {"r²SCAN": 3.67, "LDA": 3.6, "PBE0": 3.69, "ωB97M-V": 3.7, "Hartree–Fock": 3.81, "MP2": 3.61, "CCSD(T)": 3.69, "ZBL": 4.34, "Kr–C": 4.3, "Molière": 4.87}, "formulas'_errors_in_%_of_r²SCAN's_area": {"ZBL": 18.2, "Kr–C": 17.0, "Molière": 32.6}, "nuclear_stopping": {"Fe on Se": {"energy_in_the_laboratory_eV": 171, "eV_Å²": {"r²SCAN": 304.0, "ZBL": 360.0}}, "Se on Fe": {"energy_in_the_laboratory_eV": 241, "eV_Å²": {"r²SCAN": 430.0, "ZBL": 509.0}}}}, {"energy_eV": 300, "area_Å²": {"r²SCAN": 2.32, "LDA": 2.3, "PBE0": 2.32, "ωB97M-V": 2.33, "Hartree–Fock": 2.35, "MP2": 2.31, "CCSD(T)": 2.32, "ZBL": 2.56, "Kr–C": 2.56, "Molière": 3.0}, "formulas'_errors_in_%_of_r²SCAN's_area": {"ZBL": 10.3, "Kr–C": 10.5, "Molière": 29.4}, "nuclear_stopping": {"Fe on Se": {"energy_in_the_laboratory_eV": 512, "eV_Å²": {"r²SCAN": 577.0, "ZBL": 637.0}}, "Se on Fe": {"energy_in_the_laboratory_eV": 724, "eV_Å²": {"r²SCAN": 816.0, "ZBL": 900.0}}}}, {"energy_eV": 1000, "area_Å²": {"r²SCAN": 1.24, "LDA": 1.23, "PBE0": 1.24, "ωB97M-V": 1.24, "Hartree–Fock": 1.25, "MP2": 1.24, "CCSD(T)": 1.24, "ZBL": 1.31, "Kr–C": 1.32, "Molière": 1.57}, "formulas'_errors_in_%_of_r²SCAN's_area": {"ZBL": 6.0, "Kr–C": 6.6, "Molière": 26.3}, "nuclear_stopping": {"Fe on Se": {"energy_in_the_laboratory_eV": 1707, "eV_Å²": {"r²SCAN": 1030.0, "ZBL": 1090.0}}, "Se on Fe": {"energy_in_the_laboratory_eV": 2414, "eV_Å²": {"r²SCAN": 1450.0, "ZBL": 1540.0}}}}, {"energy_eV": 3000, "area_Å²": {"r²SCAN": 0.62, "LDA": 0.619, "PBE0": 0.62, "ωB97M-V": 0.62, "Hartree–Fock": 0.621, "ZBL": 0.649, "Kr–C": 0.655, "Molière": 0.745}, "formulas'_errors_in_%_of_r²SCAN's_area": {"ZBL": 4.7, "Kr–C": 5.6, "Molière": 20.2}, "nuclear_stopping": {"Fe on Se": {"energy_in_the_laboratory_eV": 5121, "eV_Å²": {"r²SCAN": 1540.0, "ZBL": 1610.0}}, "Se on Fe": {"energy_in_the_laboratory_eV": 7242, "eV_Å²": {"r²SCAN": 2180.0, "ZBL": 2280.0}}}}]}, "electronic_states": {"about": "In r²SCAN. The screening is the energy as a share of the bare nuclei's repulsion. The spin is the excess of electrons with one spin over those with the other, or 2S. Where S² is well over S(S + 1), the determinant mixes several spin states, and its spin needn't be the true ground state's. Other methods' spins are given where their lowest configuration's differs. A dipole is positive if the second atom's end is. The next configuration's energy is over the lowest's, and is given only where one that was run lies within 1 eV. It has to differ in its numbers of σ, π, δ or φ electrons, or of doubly filled orbitals.", "values": [{"distance_Å": 0.25, "screening": 0.181, "electrons": "25 σ, 24 π, 11 δ", "spin": 2, "S²": 2.0, "highest_filled_level_eV": -4.72, "dipole_D": -0.1, "starts_tried": 15}, {"distance_Å": 0.3, "screening": 0.142, "electrons": "26 σ, 24 π, 10 δ", "spin": 2, "S²": 2.0, "highest_filled_level_eV": -4.94, "dipole_D": 1.07, "next_configuration_eV": 0.03, "starts_tried": 18}, {"distance_Å": 0.35, "screening": 0.113, "electrons": "27 σ, 24 π, 9 δ", "spin": 2, "S²": 2.01, "highest_filled_level_eV": -3.04, "dipole_D": 0.7, "starts_tried": 23}, {"distance_Å": 0.4, "screening": 0.0871, "electrons": "27 σ, 24 π, 9 δ", "spin": 2, "S²": 2.0, "highest_filled_level_eV": -2.24, "dipole_D": 0.78, "spin_in_other_methods": {"LDA": 0, "PBE0": 0, "ωB97M-V": 0, "MP2": 0, "CCSD(T)": 0}, "next_configuration_eV": 0.15, "starts_tried": 18}, {"distance_Å": 0.45, "screening": 0.0685, "electrons": "27 σ, 25 π, 8 δ", "spin": 2, "S²": 2.01, "highest_filled_level_eV": -2.76, "dipole_D": 3.08, "spin_in_other_methods": {"ωB97M-V": 0, "CCSD(T)": 0}, "next_configuration_eV": 0.37, "starts_tried": 16}, {"distance_Å": 0.5, "screening": 0.055, "electrons": "26 σ, 26 π, 8 δ", "spin": 2, "S²": 2.03, "highest_filled_level_eV": -2.85, "dipole_D": 4.34, "next_configuration_eV": 0.08, "starts_tried": 20}, {"distance_Å": 0.6, "screening": 0.0373, "electrons": "26 σ, 26 π, 8 δ", "spin": 2, "S²": 2.01, "highest_filled_level_eV": -4.41, "dipole_D": 2.55, "starts_tried": 13}, {"distance_Å": 0.7, "screening": 0.0257, "electrons": "25 σ, 27 π, 8 δ", "spin": 2, "S²": 2.01, "highest_filled_level_eV": -4.7, "dipole_D": 1.45, "spin_in_other_methods": {"MP2": 0}, "next_configuration_eV": 0.69, "starts_tried": 12}, {"distance_Å": 0.8, "screening": 0.0176, "electrons": "24 σ, 28 π, 8 δ", "spin": 0, "S²": 0.0, "highest_filled_level_eV": -5.15, "dipole_D": -0.79, "next_configuration_eV": 0.23, "starts_tried": 10}, {"distance_Å": 0.9, "screening": 0.012, "electrons": "25 σ, 27 π, 8 δ", "spin": 2, "S²": 2.01, "highest_filled_level_eV": -4.58, "dipole_D": -0.49, "spin_in_other_methods": {"Hartree–Fock": 0}, "next_configuration_eV": 0.06, "starts_tried": 18}, {"distance_Å": 1.0, "screening": 0.00798, "electrons": "26 σ, 26 π, 8 δ", "spin": 2, "S²": 2.17, "highest_filled_level_eV": -4.72, "dipole_D": -0.14, "spin_in_other_methods": {"Hartree–Fock": 4, "MP2": 0}, "next_configuration_eV": 0.88, "starts_tried": 20}, {"distance_Å": 1.1, "screening": 0.00542, "electrons": "27 σ, 25 π, 8 δ", "spin": 2, "S²": 2.01, "highest_filled_level_eV": -4.31, "dipole_D": 0.87, "spin_in_other_methods": {"PBE0": 4, "Hartree–Fock": 4, "MP2": 0}, "next_configuration_eV": 0.08, "starts_tried": 22}, {"distance_Å": 1.2, "screening": 0.00362, "electrons": "27 σ, 26 π, 7 δ", "spin": 4, "S²": 6.01, "highest_filled_level_eV": -4.86, "dipole_D": -0.28, "spin_in_other_methods": {"LDA": 0, "MP2": 0, "CCSD(T)": 0}, "next_configuration_eV": 0.22, "starts_tried": 49}, {"distance_Å": 1.3, "screening": 0.00236, "electrons": "27 σ, 26 π, 7 δ", "spin": 4, "S²": 6.01, "highest_filled_level_eV": -4.8, "dipole_D": -0.89, "spin_in_other_methods": {"LDA": 0, "ωB97M-V": 2, "MP2": 0, "CCSD(T)": 0}, "next_configuration_eV": 0.02, "starts_tried": 49}, {"distance_Å": 1.4, "screening": 0.00145, "electrons": "27 σ, 26 π, 7 δ", "spin": 4, "S²": 6.01, "highest_filled_level_eV": -4.93, "dipole_D": -1.51, "spin_in_other_methods": {"LDA": 2, "PBE0": 2, "ωB97M-V": 2, "MP2": 0, "CCSD(T)": 2}, "next_configuration_eV": 0.02, "starts_tried": 55}, {"distance_Å": 1.5, "screening": 0.000787, "electrons": "27 σ, 26 π, 7 δ", "spin": 4, "S²": 6.02, "highest_filled_level_eV": -5.02, "dipole_D": -2.01, "spin_in_other_methods": {"LDA": 2, "ωB97M-V": 2}, "next_configuration_eV": 0.21, "starts_tried": 55}, {"distance_Å": 1.6, "screening": 0.000307, "electrons": "27 σ, 26 π, 7 δ", "spin": 4, "S²": 6.03, "highest_filled_level_eV": -5.0, "dipole_D": -2.46, "next_configuration_eV": 0.0, "starts_tried": 55}, {"distance_Å": 1.8, "screening": -0.000268, "electrons": "27 σ, 26 π, 7 δ", "spin": 4, "S²": 6.04, "highest_filled_level_eV": -4.98, "dipole_D": -3.36, "next_configuration_eV": 0.18, "starts_tried": 50}, {"distance_Å": 2.0, "screening": -0.00052, "electrons": "27 σ, 26 π, 7 δ", "spin": 4, "S²": 6.05, "highest_filled_level_eV": -4.99, "dipole_D": -4.26, "next_configuration_eV": 0.25, "starts_tried": 54}]}, "convergence_with_the_basis": [{"distance_Å": 0.4, "r²SCAN_eV": {"double_zeta": 2805.0, "triple_zeta": 2771.9, "quadruple_zeta": 2769.6}, "triple_over_quadruple_in_%": 0.1}, {"distance_Å": 0.8, "r²SCAN_eV": {"double_zeta": 283.6, "triple_zeta": 280.8, "quadruple_zeta": 280.3}, "triple_over_quadruple_in_%": 0.2}, {"distance_Å": 1.3, "r²SCAN_eV": {"double_zeta": 23.31, "triple_zeta": 23.09, "quadruple_zeta": 23.03}, "triple_over_quadruple_in_%": 0.3}, {"distance_Å": 1.6, "r²SCAN_eV": {"double_zeta": 2.467, "triple_zeta": 2.445, "quadruple_zeta": 2.433}, "triple_over_quadruple_in_%": 0.5}], "against_VASP": {"about": "How close VASP's PAW files can come. These are other runs than those above: r²SCAN without spin and with Fermi smearing of 0.3 eV, for the pair and its atoms, so that both codes treat spin and occupations alike. The values are free energies. VASP had its PBE-made files, a cubic box of 11 Å and the stated cutoff. Its error is against PySCF with all electrons, and includes those of its frozen cores, its overlapping spheres, its cutoff and its box, and that of PySCF's basis. The box's reached 3.5% in tests with Cs, at 3 eV. VASP's error is given as a percentage only where the all-electron repulsion is over 3 eV. A null is a run that didn't converge or finish, as VASP's may not where its spheres overlap far.", "values": [{"distance_Å": 0.9, "all_electrons_eV": 165.9, "VASP_eV": {"Fe and Se at 400 eV": 78.31, "Fe_pv and Se at 400 eV": 97.87, "Fe_sv_GW and Se_sv_GW at 900 eV": 191.0}, "error_in_%": {"Fe and Se at 400 eV": -52.8, "Fe_pv and Se at 400 eV": -41.0, "Fe_sv_GW and Se_sv_GW at 900 eV": 15.1}}, {"distance_Å": 1.0, "all_electrons_eV": 98.6, "VASP_eV": {"Fe and Se at 400 eV": 52.99, "Fe_pv and Se at 400 eV": 60.61, "Fe_sv_GW and Se_sv_GW at 900 eV": 104.2}, "error_in_%": {"Fe and Se at 400 eV": -46.3, "Fe_pv and Se at 400 eV": -38.5, "Fe_sv_GW and Se_sv_GW at 900 eV": 5.7}}, {"distance_Å": 1.1, "all_electrons_eV": 59.34, "VASP_eV": {"Fe and Se at 400 eV": 37.01, "Fe_pv and Se at 400 eV": 39.77, "Fe_sv_GW and Se_sv_GW at 900 eV": 59.4}, "error_in_%": {"Fe and Se at 400 eV": -37.6, "Fe_pv and Se at 400 eV": -33.0, "Fe_sv_GW and Se_sv_GW at 900 eV": 0.1}}, {"distance_Å": 1.2, "all_electrons_eV": 35.16, "VASP_eV": {"Fe and Se at 400 eV": 25.54, "Fe_pv and Se at 400 eV": 26.57, "Fe_sv_GW and Se_sv_GW at 900 eV": 34.51}, "error_in_%": {"Fe and Se at 400 eV": -27.4, "Fe_pv and Se at 400 eV": -24.4, "Fe_sv_GW and Se_sv_GW at 900 eV": -1.8}}, {"distance_Å": 1.3, "all_electrons_eV": 19.92, "VASP_eV": {"Fe and Se at 400 eV": 16.31, "Fe_pv and Se at 400 eV": 16.82, "Fe_sv_GW and Se_sv_GW at 900 eV": 19.56}, "error_in_%": {"Fe and Se at 400 eV": -18.1, "Fe_pv and Se at 400 eV": -15.6, "Fe_sv_GW and Se_sv_GW at 900 eV": -1.8}}, {"distance_Å": 1.4, "all_electrons_eV": 10.24, "VASP_eV": {"Fe and Se at 400 eV": 9.118, "Fe_pv and Se at 400 eV": 9.443, "Fe_sv_GW and Se_sv_GW at 900 eV": 10.1}, "error_in_%": {"Fe and Se at 400 eV": -11.0, "Fe_pv and Se at 400 eV": -7.8, "Fe_sv_GW and Se_sv_GW at 900 eV": -1.4}}, {"distance_Å": 1.5, "all_electrons_eV": 4.065, "VASP_eV": {"Fe and Se at 400 eV": 3.851, "Fe_pv and Se at 400 eV": 4.039, "Fe_sv_GW and Se_sv_GW at 900 eV": 4.012}, "error_in_%": {"Fe and Se at 400 eV": -5.3, "Fe_pv and Se at 400 eV": -0.6, "Fe_sv_GW and Se_sv_GW at 900 eV": -1.3}}, {"distance_Å": 1.6, "all_electrons_eV": 0.163, "VASP_eV": {"Fe and Se at 400 eV": 0.208, "Fe_pv and Se at 400 eV": 0.278, "Fe_sv_GW and Se_sv_GW at 900 eV": 0.134}}, {"distance_Å": 1.8, "all_electrons_eV": -3.638, "VASP_eV": {"Fe and Se at 400 eV": -3.591, "Fe_pv and Se at 400 eV": -3.605, "Fe_sv_GW and Se_sv_GW at 900 eV": -3.658}}, {"distance_Å": 2.0, "all_electrons_eV": -4.685, "VASP_eV": {"Fe and Se at 400 eV": -4.667, "Fe_pv and Se at 400 eV": -4.674, "Fe_sv_GW and Se_sv_GW at 900 eV": -4.698}}, {"distance_Å": 2.2, "all_electrons_eV": -4.565, "VASP_eV": {"Fe and Se at 400 eV": -4.546, "Fe_pv and Se at 400 eV": -4.552, "Fe_sv_GW and Se_sv_GW at 900 eV": -4.572}}]}, "notes_on_the_results": {"doubts": ["At 1 Å a coupled-cluster amplitude is over 0.25, so one determinant describes the pair poorly, and MP2 and CCSD(T) are less sure there.", "At 1.3, 1.4 Å MP2 is over 1.5 eV and over 10% from CCSD(T), so its second order isn't enough there."]}, "run_times": ["a free atom's levels in PySCF, in r²SCAN and then Hartree–Fock, to choose its frozen core, 2 runs (1 atoms): 7 to 9 s each on 16 vCPUs (AMD EPYC).", "all-electron runs of a free atom in PySCF: a search of its configurations in r²SCAN, and then LDA, PBE0, ωB97M-V, Hartree–Fock, MP2 and CCSD(T), 2 runs (1 atoms): 25 to 110 s each on 16 vCPUs (AMD EPYC, Intel Xeon).", "all-electron runs of the pair at each distance in PySCF: a search of its configurations in r²SCAN, and then LDA, PBE0, ωB97M-V, Hartree–Fock, MP2 and CCSD(T) (2 atoms): 5,054 s on 32 vCPUs (AMD EPYC).", "a search of the pair's configurations, in all-electron Hartree–Fock in PySCF (2 atoms): 1,434 s on 16 vCPUs (AMD EPYC).", "all-electron runs of a free atom in PySCF, from each high-spin filling of its s and d orbitals: r²SCAN, LDA, PBE0, ωB97M-V, Hartree–Fock, MP2 and CCSD(T) (1 atoms): 98 s on 16 vCPUs (AMD EPYC).", "all-electron r²SCAN single points without spin in PySCF, of the pair and its atoms (2 atoms): 152 s on 16 vCPUs (AMD EPYC)."]}